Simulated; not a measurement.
{"formula": "Na4Sc3NpSe8", "space_group": "R-3m", "property": "refractive index and optical absorption", "method": {"name": "r²SCAN by independent particles, moved to HSE06's gap, without excitons, local fields, phonons or spin–orbit coupling", "program": "dft", "known_error": "We have no test on magnets, and in our tests on 54 other crystals with direct gaps over 1.2 eV, it missed the refractive index measured below the gap by 3% on average."}, "notes": ["Spin–orbit coupling, which is left out, splits a partly filled f shell, and may change the gap and this spectrum markedly.", "The onsets share the error of HSE06's gap. We have no test on such magnets, and in our tests on four magnetic dioxides of actinides HSE06 missed the measured gap by 0.3 eV on average.", "The remaining notes are on the crystal's structure and ground state.", "A partly filled 5f shell has several states in r²SCAN, and a calculation can end in one that is up to 0.1 eV per atom above the lowest, with another gap and another ranking of the magnetic orders.", "The ground state's moments on neptunium are the spins alone, without the orbital moments that spin–orbit coupling brings. The real moments on neptunium, and their order, may be quite different, or they may vanish.", "r²SCAN puts the filled 5f levels of neptunium too high and the empty ones too low, so the real gap may be much wider than r²SCAN's.", "With spin–orbit coupling a gap in r²SCAN is usually too narrow, so it needn't be nearer the real one than the gap without.", "r²SCAN can choose the wrong magnetic order, or give one to a crystal that really has none."], "caution": "Some of these results are doubtful; see the notes after them.", "values": {"refractive_index_at_long_wavelengths": 2.48, "electronic_permittivity": 6.14, "refractive_index_at_589_nm": 2.78, "refractive_index_at_589_nm_by_polarisation": {"across c": 2.93, "along c": 2.45}, "birefringence_at_long_wavelengths": 0.314, "birefringence_at_589_nm": 0.517, "abbe_number": null, "onset_of_direct_absorption_at_1_per_μm_eV": 1.7, "onset_above_band_gap_eV": 0.04, "onset_of_direct_absorption_at_10_per_μm_eV": 2.26, "direct_absorption_at_589_nm_per_μm": 4.1, "efficiency_of_an_ideal_solar_cell_0.5_μm_thick_by_direct_absorption_percent": 27.7}, "structure": {"cell": {"a": 8.03, "c": 20.691}, "sites": [["Na", "3a", 0, 0, 0], ["Na", "9e", 0.5, 0, 0], ["Sc", "9d", 0.5, 0, 0.5], ["Np", "3b", 0, 0, 0.5], ["Se", "6c", 0, 0, 0.2393], ["Se", "18h", 0.1586, 0.8414, 0.0916]], "relaxed_in": "r²SCAN", "starting_structure": "a calculated one from the Alexandria database"}, "ground_state": {"method": "r²SCAN", "program": "dft", "energy_above_hull_meV_per_atom": 18, "magnetic_order": "antiferromagnetic"}, "notes_on_the_results": {"notes": ["Every transition is moved up by 0.94 eV, which makes the least direct gap 1.66 eV, as in HSE06. That is also its band gap. The calculated cell, of 32 atoms, is nearly 8 copies of a smaller one, whose bands it folds together, so the least direct gap here may be an indirect gap of that smaller cell.", "The transition across r²SCAN's least direct gap is weak: its Kane energy 2|p|²/m is 0.11 eV, as a mean over polarisations (0.17 across c and 0.00 along c). That is summed over the 2 transitions within about 0.03 eV of the lowest. The first transition at that point whose mean Kane energy is 1 eV or more lies 2.04 eV higher.", "Some polarisation reaches 1 per μm at 1.66 eV, and at 2.12 eV all of them do, a spread of 0.45 eV. By axis, it is first reached at 1.68 eV across c and 2.08 eV along c.", "Up to 9 eV, the mean ε₂, smoothed by 0.1 eV, has peaks of 2.7 at 2.4 eV, 9.3 at 4.0 eV and 8.1 at 5.7 eV.", "Light of 589 nm lies above the direct gap, so the index there is the real part of a complex one, which we haven't tested and which can change fast with the wavelength. The mean index doesn't rise from 656 nm to 486, where it is 2.73 and 2.50, so it has no Abbe number.", "Sunlight (AM1.5G) offers 23.8 mA/cm² above the band gap of 1.66 eV, of which a film 500 nm thick on a mirror, with no reflection at its front, absorbs 22.2. With only the radiative loss of a perfect absorber with that gap, a film's efficiency would be 27.7%. That is as uncertain as the absorption near the edge.", "The shift exceeds the gap that it corrects, so the strength of the absorption near the edge is uncertain. Where that absorption is strong, the index is uncertain too, even at long wavelengths. In a magnet one shift for all transitions is crude, and those within an ion's own shell, which colour many such crystals, are missing. With Np, spin–orbit coupling could lower the edge by anything from almost nothing to about 1.2 eV, and no value from this spectrum is corrected for that. If p, d or f levels of Np form a band edge, spin–orbit coupling mixes them, which can brighten a weak or forbidden transition, though not one that parity forbids, and can shrink the spread between polarisations. r²SCAN misplaces the f levels of Np, so the transitions from or to them are unreliable.", "The order of its spins splits polarisations that the given structure makes alike, so the spread of the onsets is unsure, and the birefringence may owe something to that order.", "The remaining notes are on the crystal's structure and ground state.", "The ground state's band edges weren't searched for again with spin–orbit coupling, so its gap with that may be too wide."]}, "run_times": {"this_property": ["HSE06 single point with band energies, 2 runs (32 atoms, 15 k-points, bands at 6 k-points, spin-polarised): 15 to 53 min each on 32 vCPUs (AMD EPYC).", "PBEsol+U single point, 2 runs (32 atoms, 4 k-points, spin-polarised): 12 to 52 s each on 4 vCPUs (AMD EPYC).", "PBEsol+U single point (32 atoms, 4 k-points, spin-polarised): 63 s on 16 vCPUs (AMD EPYC).", "PBEsol+U search for the lowest filling of the orbitals (32 atoms, 4 k-points, spin-polarised, light settings): 1.7 min on 4 vCPUs (AMD EPYC).", "r²SCAN single point with independent-particle optics, 2 runs (32 atoms, 64 k-points, spin-polarised): 3.5 min (1 k-point for the optics, 101 empty bands) and 40 min (195 empty bands, k·p interpolation between the k-points) on 16 vCPUs.", "Together these used 48 vCPU-hours."]}}